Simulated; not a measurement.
{"formula": "SrZr4(AsO4)6", "space_group": "R-3", "property": "dielectric response", "method": {"name": "r²SCAN perturbation theory, at 0 K", "program": "dft", "known_error": "In our tests against measurements, in r²SCAN, electronic permittivities under 5, in transition metals' compounds, were typically 10% off (4 crystals), and static ones under 20 were 4% off (85, mostly measured at room temperature)."}, "notes": ["The indices and the reflectance, at normal incidence, hold well below the gap and above the vibrations, and the polarisability is by Clausius and Mossotti's relation. A single permittivity is a mean over directions, and the single index and the reflectance follow from the mean electronic permittivity. The principal indices are listed lowest first, and the birefringence is their spread.", "Tensors have x along a and y in the plane of a and b, and a Born tensor is that of the atom at its site's listed position, with a row for each direction of the field. An element's sites are numbered in the structure's order.", "The listed frequencies are harmonic, at Γ and transverse, with each degenerate set given once. Stability away from Γ wasn't calculated.", "The remaining notes are on the crystal's structure and ground state.", "The gap in r²SCAN is typically 20 to 30% too narrow, by our tests."], "structure": {"cell": {"a": 8.992, "c": 24.056}, "sites": [["Sr", "3a", 0, 0, 0], ["Zr", "6c", 0, 0, 0.1469], ["Zr", "6c", 0, 0, 0.3561], ["As", "18f", 0.0073, 0.287, 0.7477], ["O", "18f", 0.0131, 0.1811, 0.0862], ["O", "18f", 0.0019, 0.8111, 0.192], ["O", "18f", 0.0727, 0.2191, 0.4016], ["O", "18f", 0.0805, 0.216, 0.696]], "relaxed_in": "r²SCAN", "starting_structure": "a calculated one from the Materials Project"}, "values": {"static_permittivity": 11.5, "electronic_permittivity": 3.05, "ionic_permittivity": 8.41, "refractive_index": 1.75, "principal_refractive_indices": [1.747, 1.747, 1.749], "birefringence": 0.002, "reflectance_below_the_gap": 0.074, "electronic_polarisability_Å3_per_formula_unit": 54.5, "static_permittivity_tensor": [[12.5, 0, 0], [0, 12.5, 0], [0, 0, 9.45]], "electronic_permittivity_tensor": [[3.05, 0, 0], [0, 3.05, 0], [0, 0, 3.06]], "born_charges_e": [{"site": "Sr", "mean": 2.61, "tensor": [[2.34, -0.08, 0], [0.08, 2.34, 0], [0, 0, 3.16]]}, {"site": "Zr1", "mean": 5.7, "tensor": [[5.42, -0.25, 0], [0.25, 5.42, 0], [0, 0, 6.27]]}, {"site": "Zr2", "mean": 5.66, "tensor": [[5.85, -0.84, 0], [0.84, 5.85, 0], [0, 0, 5.28]]}, {"site": "As", "mean": 4.07, "tensor": [[4.09, 0.17, 0.51], [-0.61, 4.23, -0.17], [0.66, 0.5, 3.89]]}, {"site": "O1", "mean": -2.15, "tensor": [[-1.99, 1.08, -0.41], [1.03, -2.44, 0.66], [-0.5, 0.81, -2.03]]}, {"site": "O2", "mean": -2.08, "tensor": [[-1.38, 0.64, -0.73], [0.72, -2.35, 1.29], [-0.77, 1.17, -2.5]]}, {"site": "O3", "mean": -2.12, "tensor": [[-1.43, 0.84, 0.4], [0.85, -3.34, -1.13], [0.5, -1.18, -1.58]]}, {"site": "O4", "mean": -1.94, "tensor": [[-1.44, 0.48, 0.53], [0.47, -2.23, -0.98], [0.49, -1.01, -2.16]]}], "infrared_active_frequencies_cm-1": [45, 85, 104, 120, 125, 156, 180, 184, 201, 215, 229, 235, 252, 255, 269, 286, 291, 346, 350, 373, 380, 394, 407, 421, 455, 488, 796, 820, 834, 848, 919, 932, 992, 1000], "permittivity_that_each_adds": [1.93, 0.17, 0.01, 0.09, 0.28, 0.17, 0.0, 0.39, 0.28, 0.38, 0.0, 0.23, 0.86, 0.0, 0.74, 0.91, 0.27, 0.1, 0.06, 0.3, 0.01, 0.06, 0.07, 0.0, 0.13, 0.02, 0.41, 0.24, 0.06, 0.2, 0.01, 0.01, 0.02, 0.0], "other_optical_frequencies_cm-1": [58, 97, 100, 110, 112, 128, 144, 166, 175, 183, 218, 246, 254, 254, 293, 320, 322, 332, 366, 374, 374, 403, 429, 447, 467, 515, 805, 828, 837, 840, 847, 931, 960, 995], "highest_polar_longitudinal_frequency_cm-1": 1024}, "ground_state": {"method": "r²SCAN", "program": "dft", "energy_above_hull_meV_per_atom": 0, "magnetic_order": "none"}, "notes_on_the_results": {"notes": ["Of the 8.41 that the ions add to the mean permittivity, 1.93 comes from the vibration at 45 cm⁻¹ (kinetic energy 59% Sr and 31% O), 0.91 from that at 286 cm⁻¹ (82% O and 13% Zr) and 0.86 from that at 252 cm⁻¹ (64% O, 20% Zr and 15% As). The polar vibrations' mean frequency, weighted by what each adds and taken over inverse squares, is 87 cm⁻¹.", "The lowest optical vibration's kinetic energy is 59% Sr and 31% O, and the highest one's 87% O and 13% As.", "The structure's symmetry forbids piezoelectricity."]}, "run_times": {"this_property": ["r²SCAN DFPT Γ-point phonons, permittivity and Born charges with their ground state (35 atoms, 16 k-points, further k-points of its own for the field's response): 83 s on 16 vCPUs (AMD EPYC)."]}}